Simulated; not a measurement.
{"title": "The residual resistivity of Mo3Si (A15) with Cl on sites of Mo, 6.2 for each 100 of all its sites, which is 8% of its Mo sites", "composition, at.%": {"Si": 25.0, "Mo": 68.8, "Cl": 6.2}, "the perfect crystal": "Mo3Si (A15), Pm-3n (223)", "series": ["The residual resistivity of Mo3Si (A15) with Cl on sites of Mo", "The residual resistivity of Mo3Si (A15) with defects, about 6 for each 100 of all the crystal's sites", "The residual resistivity of silicides with Cl on sites of the other element, about 6 for each 100 of all the crystal's sites"], "method": "The Kubo–Greenwood formula, summed by our own script on the levels and velocities of plane-wave PAW DFT in VASP 6.6.1, in r²SCAN, PBEsol and LDA, all on structures that PBEsol relaxed at 400 eV on 2×2×2 k-points. Each method has one self-consistent run on each cell, on 8 other inequivalent k-points, at 400 eV, with a Gaussian smearing of 0.1 eV and the PBE PAW datasets Si, Cl and Mo. The runs have no spin, and no moments were tried. A periodic cell conducts perfectly by itself, so each one's conductivity, as a mean over directions, was summed with an added scattering rate η of 0.1 to 0.5 eV (a Lorentzian's half width), and fitted to 1/(ρ + aη) + cη. The result is the cells' mean ρ, and the extrapolation is our own. The atoms are at rest, so it leaves out phonons, as well as grain boundaries, surfaces, spin–orbit coupling and localisation beyond the cell.", "structures found by": "Three supercells of different shapes each had 48 Si and 144 Mo sites. In each, 12 random Mo atoms were replaced by Cl. Each cell was shaken and relaxed on the learned potential PET-MAD, and PBEsol then relaxed its atoms and its cell. The disorder is frozen in, and wasn't annealed. We didn't calculate whether the crystal would hold so much, or would hold it in this form, so a real film may instead have other defects, clusters or a second phase.", "our tests": "We compared about 680 of our results with about 3 defects for each 100 sites, in PBEsol, with the dilute limit by another method and program, which they needn't match exactly. In hosts with ample carriers, about 530 defects with no spin gave a median of 0.99 times that limit, with four fifths between 0.78 and 1.22 times, and all between 0.3 and 2.5. Another 70 weak scatterers, whose limit is under 5 µΩ·cm, gave 0.8 to 2.3 times, and 34 that were run with spin 0.2 to 1.9. In semimetals and other hosts with few carriers, 46 gave 0.1 to 3.3 times. That leaves out the cases that we call unresolved and ten whose guests lay in another place, and no larger amount was compared. The functionals share these errors, so their spread is no bound on them.", "lab check": "This method narrowly passed its lab check on crystals. r²SCAN (or PBEsol, for three with moments) was off by a factor of 1.32 on average, where our limit for passing is 1.35, against the measured residual resistivities of 21 crystals with 2 to 26% of vacancies or solutes. It gave 0.6 to 1.3 times the measured value, but 3.5 times for one nitride whose perfect crystal is unstable. It put in the right order all ten pairs that differ only in amount, and whose measured values differ by over 20%. None had interstitials or exchanged atoms, and none was of NiAl, TiN, Ru, Mo, Rh or Ir.", "doubts": ["Some of these results are doubtful; see the notes after them."], "results": {"r²SCAN": {"the residual resistivity, in µΩ·cm": 88.8, "the same from each cell alone, µΩ·cm": [88.4, 88.1, 89.9], "the same from η of 0.2 to 0.6 eV, µΩ·cm": 90.5, "the same for the perfect crystal, which should give zero, µΩ·cm": 2.9, "states at the Fermi level, per eV and atom": 0.48, "the perfect crystal's states there": 0.41}, "PBEsol": {"the residual resistivity, in µΩ·cm": 86.6, "the same from each cell alone, µΩ·cm": [85.6, 86.6, 87.5], "the same from η of 0.2 to 0.6 eV, µΩ·cm": 88.5, "the same for the perfect crystal, which should give zero, µΩ·cm": 3.2, "states at the Fermi level, per eV and atom": 0.52, "the perfect crystal's states there": 0.43}, "LDA": {"the residual resistivity, in µΩ·cm": 86.2, "the same from each cell alone, µΩ·cm": [85.1, 86.4, 87.0], "the same from η of 0.2 to 0.6 eV, µΩ·cm": 88.1, "the same for the perfect crystal, which should give zero, µΩ·cm": 3.2, "states at the Fermi level, per eV and atom": 0.52, "the perfect crystal's states there": 0.43}}, "the methods' range, as % of their mean": 3, "the resistivity over the number of defects for each 100 of all the sites, µΩ·cm": {"r²SCAN": 14, "PBEsol": 14, "LDA": 14}, "the relaxed cells, in PBEsol": {"density, g/cm³": 8.64, "the perfect crystal's density, g/cm³": 9.2, "swelling over the perfect crystal with as many sites, % by volume (unsure by 0.5 points or more)": 1.4, "the largest principal strain of any cell against the perfect crystal, at equal volumes, % (unsure by up to 2 points)": 1.2, "rms move of the atoms from their sites, Å": 0.23, "shortest and typical distance from an atom of the first element to the nearest of the second, Å": {"Cl–Cl": [2.56, 3.27], "Cl–Si": [2.41, 2.52], "Cl–Mo": [2.33, 2.4], "Si–Si": [3.73, 4.01], "Si–Mo": [2.44, 2.62], "Mo–Mo": [2.36, 2.44]}}, "the first cell": {"vectors, Å": [[-0.005, -9.641, -9.8], [-0.016, -9.688, 9.847], [-14.628, -0.016, 0.008]], "atoms, Å": [["Si", -7.23, -12.2, 2.5], ["Si", -9.77, -14.56, 0.04], ["Si", -7.43, -7.35, -2.32], ["Si", -9.81, -9.7, -4.89], ["Si", -7.35, -7.24, 2.46], ["Si", -9.73, -9.81, 0.19], ["Si", -7.31, -7.29, 7.33], ["Si", -9.7, -9.73, 4.97], ["Si", -7.32, -2.49, -2.45], ["Si", -9.4, -14.72, 4.7], ["Si", -7.34, -2.44, 2.47], ["Si", -9.84, -4.82, -0.03], ["Si", -7.36, -12.07, -2.46], ["Si", -9.79, -4.86, 4.91], ["Si", -7.54, -7.45, -7.4], ["Si", -9.68, -9.74, 9.78], ["Si", -2.45, -12.03, 2.52], ["Si", -4.9, -14.45, -0.05], ["Si", -2.54, -7.39, -2.22], ["Si", -4.95, -9.62, -4.86], ["Si", -2.43, -6.91, 2.99], ["Si", -4.94, -9.83, -0.21], ["Si", -2.57, -17.05, -2.16], ["Si", -4.88, -9.69, 4.95], ["Si", -2.44, -2.44, -2.45], ["Si", -4.51, -14.43, 5.02], ["Si", -2.48, -12.05, -7.32], ["Si", -4.9, -4.92, 0.08], ["Si", -2.43, -12.02, -2.44], ["Si", -4.92, -4.86, 4.86], ["Si", -2.58, -16.84, 2.51], ["Si", -4.91, -9.64, -9.78], ["Si", -12.15, -12.12, 2.49], ["Si", -0.14, -14.42, 0.12], ["Si", -12.32, -7.01, -2.43], ["Si", -0.21, -9.56, -5.04], ["Si", -12.16, -7.07, 2.2], ["Si", -14.39, -9.76, -0.17], ["Si", -12.16, -7.57, 6.87], ["Si", -0.16, -9.63, 5.04], ["Si", -12.24, -11.95, 7.5], ["Si", -14.42, -14.31, 4.95], ["Si", -12.23, -2.41, 2.4], ["Si", -14.63, -4.83, -0.01], ["Si", -12.11, -12.33, -2.28], ["Si", -14.52, -4.81, 4.84], ["Si", -12.32, -7.04, -7.08], ["Si", -0.06, -19.25, 0.03], ["Cl", -6.06, -15.15, 2.55], ["Cl", -6.65, -6.04, -4.6], ["Cl", -1.85, -6.11, -4.69], ["Cl", -4.7, -7.93, 1.32], ["Cl", -2.02, -8.35, 0.68], ["Cl", -2.27, -5.95, 5.64], ["Cl", -11.01, -9.07, -2.08], ["Cl", -13.2, -10.15, -3.02], ["Cl", -12.35, -8.55, 4.19], ["Cl", -10.97, -4.59, -3.13], ["Cl", -12.48, -15.89, -0.77], ["Cl", -11.96, -18.01, 0.74], ["Mo", -9.69, -12.18, 1.29], ["Mo", -9.71, -12.16, 3.74], ["Mo", -7.32, -10.91, 0.05], ["Mo", -7.32, -13.32, -0.05], ["Mo", -8.4, -14.54, 2.36], ["Mo", -9.79, -7.34, -3.69], ["Mo", -9.78, -7.23, -1.17], ["Mo", -7.43, -8.34, -4.9], ["Mo", -6.21, -9.69, -2.46], ["Mo", -8.7, -9.75, -2.44], ["Mo", -9.77, -7.28, 1.25], ["Mo", -9.68, -7.23, 3.69], ["Mo", -7.41, -6.06, 0.05], ["Mo", -7.43, -8.5, 0.01], ["Mo", -6.12, -9.7, 2.53], ["Mo", -8.51, -9.73, 2.53], ["Mo", -9.71, -7.3, 6.12], ["Mo", -9.63, -16.97, -1.23], ["Mo", -7.34, -6.05, 4.89], ["Mo", -7.32, -8.5, 4.93], ["Mo", -6.11, -9.73, 7.39], ["Mo", -8.5, -9.72, 7.36], ["Mo", -9.74, -12.1, 6.21], ["Mo", -9.75, -2.39, -1.19], ["Mo", -7.29, -10.96, 4.95], ["Mo", -7.33, -13.37, 5.01], ["Mo", -6.2, -4.86, -2.35], ["Mo", -8.71, -4.87, -2.37], ["Mo", -9.78, -2.42, 1.24], ["Mo", -9.79, -12.09, -6.11], ["Mo", -7.3, -1.23, 0.0], ["Mo", -7.34, -3.64, 0.03], ["Mo", -6.14, -4.82, 2.48], ["Mo", -8.57, -4.83, 2.45], ["Mo", -9.79, -12.12, -3.66], ["Mo", -9.75, -12.16, -1.18], ["Mo", -7.37, -10.82, -4.9], ["Mo", -7.35, -13.27, -4.89], ["Mo", -6.13, -14.5, -2.49], ["Mo", -8.54, -14.51, -2.48], ["Mo", -9.75, -16.96, 1.19], ["Mo", -9.84, -7.3, -6.14], ["Mo", -7.35, -15.71, -0.09], ["Mo", -7.3, -18.14, 0.02], ["Mo", -6.15, -9.66, -7.34], ["Mo", -8.61, -9.74, -7.36], ["Mo", -4.87, -12.04, 1.24], ["Mo", -4.84, -12.09, 3.72], ["Mo", -2.46, -10.7, 0.02], ["Mo", -2.49, -13.15, 0.02], ["Mo", -1.31, -14.38, 2.45], ["Mo", -3.78, -14.41, 2.47], ["Mo", -4.88, -7.3, -3.51], ["Mo", -4.98, -7.24, -1.06], ["Mo", -2.55, -8.34, -4.91], ["Mo", -1.08, -9.67, -2.48], ["Mo", -3.62, -9.71, -2.47], ["Mo", -4.95, -7.23, 3.62], ["Mo", -2.4, -6.06, -0.03], ["Mo", -1.22, -9.64, 2.59], ["Mo", -3.66, -9.7, 2.62], ["Mo", -4.96, -7.31, 6.12], ["Mo", -4.95, -16.91, -1.21], ["Mo", -2.51, -8.32, 5.03], ["Mo", -1.29, -9.67, 7.46], ["Mo", -3.71, -9.73, 7.42], ["Mo", -4.87, -12.13, 6.2], ["Mo", -4.89, -2.47, -1.2], ["Mo", -2.46, -10.87, 5.01], ["Mo", -2.32, -13.36, 4.97], ["Mo", -1.19, -4.76, -2.41], ["Mo", -3.68, -4.86, -2.35], ["Mo", -4.9, -2.43, 1.24], ["Mo", -4.92, -12.04, -6.13], ["Mo", -2.49, -1.22, 0.02], ["Mo", -2.45, -3.66, 0.02], ["Mo", -1.21, -4.78, 2.44], ["Mo", -3.69, -4.76, 2.47], ["Mo", -4.92, -12.06, -3.69], ["Mo", -4.91, -12.12, -1.27], ["Mo", -2.51, -10.86, -4.92], ["Mo", -2.45, -13.33, -4.91], ["Mo", -1.23, -14.39, -2.33], ["Mo", -3.71, -14.47, -2.44], ["Mo", -4.93, -16.92, 1.26], ["Mo", -4.91, -7.27, -6.07], ["Mo", -2.55, -15.64, 0.06], ["Mo", -2.55, -18.13, 0.13], ["Mo", -1.31, -9.62, -7.38], ["Mo", -3.74, -9.64, -7.32], ["Mo", -0.03, -12.03, 1.27], ["Mo", -14.63, -12.01, 3.73], ["Mo", -12.13, -11.07, 0.12], ["Mo", -12.2, -13.54, 0.11], ["Mo", -10.93, -14.53, 2.51], ["Mo", -13.46, -14.43, 2.52], ["Mo", -0.03, -7.22, -3.65], ["Mo", -14.61, -7.23, -1.26], ["Mo", -12.2, -5.98, -4.82], ["Mo", -12.33, -8.43, -4.92], ["Mo", -14.56, -7.25, 1.23], ["Mo", -14.61, -7.23, 3.7], ["Mo", -12.21, -5.99, -0.06], ["Mo", -12.13, -8.51, 0.05], ["Mo", -10.95, -9.73, 2.53], ["Mo", -13.45, -9.73, 2.38], ["Mo", -0.02, -7.25, 6.15], ["Mo", -0.17, -16.84, -1.15], ["Mo", -12.15, -6.18, 4.82], ["Mo", -10.94, -9.71, 7.41], ["Mo", -13.47, -9.66, 7.43], ["Mo", -14.63, -12.01, 6.21], ["Mo", -0.06, -2.36, -1.19], ["Mo", -12.16, -10.77, 4.98], ["Mo", -12.18, -13.15, 4.92], ["Mo", -13.32, -4.69, -2.42], ["Mo", -0.05, -2.36, 1.22], ["Mo", -0.04, -12.02, -6.14], ["Mo", -12.22, -1.03, 0.03], ["Mo", -12.24, -3.52, 0.01], ["Mo", -10.98, -4.8, 2.43], ["Mo", -13.42, -4.79, 2.43], ["Mo", -14.63, -12.07, -3.69], ["Mo", -14.63, -12.15, -1.16], ["Mo", -12.21, -10.89, -5.07], ["Mo", -12.19, -13.33, -4.89], ["Mo", -10.93, -14.61, -2.45], ["Mo", -13.48, -14.54, -2.5], ["Mo", -0.24, -16.83, 1.27], ["Mo", -0.11, -7.15, -6.15], ["Mo", -11.01, -9.7, -7.33], ["Mo", -13.53, -9.61, -7.38]]}, "notes_on_the_results": {"doubts": ["In the relaxation up to 14 of a cell's atoms on sites moved by over 0.6 Å, so many of its defects may have changed their form, and the name says only how they began."]}, "run_times": ["relaxations with the learned potential PET-MAD, and not DFT, 4 runs (192 atoms): 28 to 1,883 s each on 4 vCPUs (AMD EPYC, Intel Xeon).", "PBEsol relaxation, in VASP, 10 runs (192 atoms): 660 to 6,786 s each on 32 vCPUs (AMD EPYC, Intel Xeon).", "r²SCAN single point with optical matrix elements, in VASP, 6 runs (192 atoms): 1,639 to 3,832 s each on 32 vCPUs (AMD EPYC).", "PBEsol single point with optical matrix elements, in VASP, 6 runs (192 atoms): 1,193 to 2,368 s each on 32 vCPUs (AMD EPYC, Intel Xeon).", "LDA single point with optical matrix elements, in VASP, 6 runs (192 atoms): 816 to 3,380 s each on 32 vCPUs (AMD EPYC, Intel Xeon)."]}